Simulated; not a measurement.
{"formula": "AgZn3InS5", "space_group": "P1", "property": "point defect", "of": {"defect": "S vacancy", "site": ["S", "1a", 0.3932, 0.0177, 0.9891]}, "method": {"name": "r²SCAN supercell at one k-point, searched from several starting structures in PBEsol, corrected for its size, and set against HSE06's band edges", "program": "VASP 6.6.1, with our DFT code for the band edges and the permittivity, and pydefect 0.10.1 for the correction", "known_error": "Seven anion vacancies' levels were 0.6 eV from measured ones on average; formation energies were 0.5 eV off for Schottky and Frenkel pairs, nearly all in halides, and a like calculation of neutral oxygen vacancies was 0.8 eV off."}, "notes": ["The remaining notes are on the crystal's structure and ground state.", "r²SCAN puts Cu's and Ag's filled d levels too high, so such a compound's gap is typically 0.6 to 1.1 eV too narrow, and can close."], "caution": "Some of these results are doubtful; see the notes after them.", "values": {"host_band_gap_eV": 2.41, "stable_charges": [2, 0], "further_charges_may_be_stable": true, "transition_levels": [{"charges": "+2/0", "above_valence_band_eV": 0.79, "below_conduction_band_eV": 1.61}], "formation_energy_with_fermi_level_at_valence_band_top_eV": {"+2": 0.27, "+1": 1.27, "0": 1.86}, "formation_energy_with_fermi_level_in_mid_gap_eV": 1.86, "growth_for_these_energies": {"favours_the_defect": "most", "chemical_potentials_from_elements_at_0_K_eV": {"S": -0.69}, "in_equilibrium_with": ["the phases into which the crystal would decompose, in its place", "elemental Ag", "solid AgInS₂ from the Materials Project", "solid AgIn₅S₈ from the Materials Project"]}, "opposite_growth": {"chemical_potentials_from_elements_at_0_K_eV": {"S": 0.0}, "in_equilibrium_with": ["the phases into which the crystal would decompose, in its place", "elemental S"], "adds_to_formation_energy_eV": 0.69}, "capture_of_a_carrier": {"charge_before": 2, "captures": "electron", "zero_phonon_line_eV": 1.41, "relaxation_energy_eV": 1.26, "mean_phonon_energy_meV": 14, "huang_rhys_factor": 88.0, "classical_barrier_to_nonradiative_capture_eV": 0.0, "emission_peak_if_radiative_eV": null, "emission_width_at_300_K_eV": null}}, "structure": {"cell": {"a": 6.433, "b": 6.788, "c": 10.397, "alpha": 70.84, "beta": 89.95, "gamma": 89.91}, "sites": [["Ag", "1a", 0, 0, 0], ["Ag", "1a", 0.498, 0.5224, 0.6046], ["Zn", "1a", 0.0013, 0.1942, 0.5921], ["Zn", "1a", 0.4951, 0.9396, 0.7926], ["Zn", "1a", 0.4966, 0.3366, 0.0077], ["Zn", "1a", 0.496, 0.1272, 0.4069], ["Zn", "1a", 0.9893, 0.3921, 0.2111], ["Zn", "1a", 0.9945, 0.8012, 0.4052], ["In", "1a", 0.4966, 0.7371, 0.1987], ["In", "1a", 0.9962, 0.603, 0.803], ["S", "1a", 0.3585, 0.8151, 0.3969], ["S", "1a", 0.3602, 0.1768, 0.5982], ["S", "1a", 0.3605, 0.3867, 0.2072], ["S", "1a", 0.3802, 0.6019, 0.8181], ["S", "1a", 0.3932, 0.0177, 0.9891], ["S", "1a", 0.8579, 0.9498, 0.785], ["S", "1a", 0.8591, 0.3456, 0.0143], ["S", "1a", 0.8622, 0.1266, 0.4004], ["S", "1a", 0.8807, 0.7168, 0.2165], ["S", "1a", 0.8926, 0.5239, 0.596]], "relaxed_in": "r²SCAN", "starting_structure": "a calculated one from the Materials Project"}, "ground_state": {"method": "r²SCAN", "program": "our DFT code", "energy_above_hull_meV_per_atom": 15, "magnetic_order": "none"}, "notes_on_the_results": {"notes": ["Charges from +2 to 0 were calculated, in a supercell of 80 atoms whose images lie 12.2 Å apart. There, at one mean-value k-point, away from Γ, VASP relaxed nine defect structures with PBEsol, and then, with r²SCAN, the best at each charge that the defect held. A relaxation stops, often at its first step in the second functional, once it is predicted to gain under 4 meV more in the first or 8 meV in the second, and that gain is counted. One that runs out of steps may have up to 50 meV left. The size correction (after Kumagai and Oba) uses a static permittivity of 8.7 to 9.1 by axis. Of three sites it is on the one that is lowest at a charge of +2, by 0.09 and 0.20 eV in PBEsol. Its other charges were started only there, and on another site its levels may differ. Of the ten sites that S has, only three were calculated.", "Aligned by the mean electrostatic potential, HSE06's valence-band top lies 0.48 eV below r²SCAN's, and its conduction-band bottom 0.19 eV above r²SCAN's, whose gap is 1.74 eV with the supercell's settings. Unless it is said below, a deep level stays put while those edges move, so its depth changes by that edge's shift.", "The level (+2/0) takes more than one electron at once (negative U), and there the charge +1 lies 0.20 eV higher.", "At a charge of +2, one In atom nearby moves 1.0 Å away from the site, and then has 3 S at 2.36 to 2.42 Å. At a charge of 0, its 2 nearest Zn (at first 2.33 to 2.36 Å away) move by up to 0.6 Å outwards and 0.2 Å inwards, its nearest In (at first 2.47 Å away) moves about 0.5 Å inwards, and its nearest Ag (at first 2.53 Å away) moves about 0.8 Å inwards.", "These energies put the crystal 15 meV per atom above its competing phases of other formulas, which is within the functional's error, so it is taken as level with them, which narrows the chemical potentials' range or fixes them.", "At a charge of +2 the defect can capture an electron from the conduction-band bottom, which frees 1.41 eV. The atoms then move, by 13.9 amu^½ Å in mass-weighted distance, and give 1.26 eV to phonons, so the emission peaks at 0.15 eV. Of that relaxation, 0.08 eV is the correction for the cell's size, mostly for the ions' polarisation beyond it. The motion and its forces are only those within the cell. By the forces that set off that motion, the phonons' mean energy is 14 meV, and so the Huang–Rhys factor is 88. That makes the band 0.32 eV wide at half its height in the cold, and 0.61 eV at 300 K. The two states' parabolas cross 0.00 eV up, which is the classical barrier to capture without light. Any error in HSE06's gap passes into these energies. This capture is at the level (+2/+1), 0.99 eV above the valence-band top and 1.41 eV below the conduction-band bottom. That isn't among the levels above, since the state at a charge of +1 misses being stable by 0.20 eV where it comes nearest. In that state, with one unpaired electron and 45% of the atoms' spin on one In, its 2 nearest Zn (at first 2.33 to 2.36 Å away) move about 0.6 Å outwards, its nearest In (at first 2.47 Å away) moves about 0.25 Å inwards, and its nearest Ag (at first 2.53 Å away) moves about 0.4 Å outwards. Stiff modes rule the phonons' mean energy, so the Huang–Rhys factor is a lower bound. By these energies so much of what the capture frees goes to phonons that it would hardly give light, so its peak and width are only for information. In our tests in GaN, this method's emission peaks were 0.15 to 0.9 eV too low.", "No run was made at a negative charge, since the search stops where PBEsol shows no level of the defect's own for more electrons, so such a state isn't ruled out.", "Only the nearest neighbours are listed, so longer bonds may be left out. HSE06 often makes so wide a gap too narrow, by a few tenths of an eV or, in the widest, by over 2 eV, so levels may lie further from one edge or both than is given, and one just inside the true gap may be missed. The edges' error also passes into the formation energies of charged states, and of those with a shallow or localised carrier."]}, "run_times": {"this_property": ["Our DFT code, r²SCAN single point (20 atoms, 24 k-points): 15 s on 4 vCPUs (AMD EPYC).", "Our DFT code, HSE06 single point (20 atoms, 24 k-points): 79 s on 32 vCPUs (AMD EPYC).", "Our DFT code, r²SCAN single point with band energies (20 atoms, 54 k-points, bands at 4 k-points): 31 s on 4 vCPUs (AMD EPYC).", "Our DFT code, r²SCAN DFPT Γ-point phonons, permittivity and Born charges with their ground state (20 atoms, 36 k-points, further k-points of its own for the field's response): 11 s on one H100 GPU.", "pydefect, finite-size charge corrections, 10 runs: 2 to 4 s each on 4 vCPUs (Intel Xeon), summing to 25 s.", "Its runs, timed or not, include those on the perfect crystal, and any on an element, but not those behind its hull of competing phases."]}}